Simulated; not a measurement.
{"material": "amorphous Si₇₈P₂₂ oxide", "family": "silicate glasses and oxynitrides", "design": {"base": "Si", "second": "P", "second_percent": 22, "third": null, "third_percent": 0, "fourth": null, "fourth_percent": 0, "nitrogen": 0}, "nominal_atomic_percent": {"O": 67.85, "P": 7.07, "Si": 25.08}, "method": "One cell of this glass, which learned potentials quenched from the melt and DFT then relaxed. One cell's values scatter about the glass's. Springs kept the hot anions from pairing. So fast a quench leaves more disorder than a real glass has, and the composition may really crystallise or unmix. VASP then calculated the cells in r²SCAN+rVV10 at one k-point, without spin. A cell counts as relaxed if no force is over 0.15 eV/Å. A learned potential proposes how the ions follow a strain or a field, and directions in which it slides are pinned. That can leave one cell's modulus a fifth too high. The moduli are Voigt's averages, an upper bound. Neighbours are counted within 1.32 times the cation's usual distance to its three nearest anions, and their means are over the cations. The mean bond length averages each kind of bond's median. The formation energy is from the elements' crystals and molecules, whose runs had their own cutoff and k-meshes, with no correction. The electrons' responses are plain r²SCAN's. The spectrum is of independent electrons on a finer mesh, with the empty bands raised by HSE06's shift. Tauc's line is fitted where α is 30,000 to 200,000 per cm, and no gap is given where it ends well below the cells' lowest transitions. The index is at 633 nm, from ε∞ in a finite field, with that spectrum's dispersion.", "check_against_measurements": {"summary": "Against measurements on dense films and bulk glasses of oxides and oxynitrides, this method's mean error, and its root-mean-square error in a change, were: density 1% low and 5% (45 cases); Young's modulus 18% low and 21% (29 cases); index 1% high and 3% (34 cases); dielectric constant κ 3% low and 37% (76 cases); Tauc gap 13% low and 23% (31 cases, and 1 with no value). Over amorphous materials of all sorts, they were 1% high and 2% for 50 bond lengths, and 1% high and 13% for 53 coordination numbers. No formation energy or thermal conductivity was compared.", "properties": {"density": {"bar": "met", "least_change_taken_as_resolved": "12%"}, "Young's modulus": {"bar": "missed, with an error in a change of 21% (23% among films), against a bar of 11% and 64% for predicting no change", "least_change_taken_as_resolved": "26%"}, "refractive index": {"bar": "missed, with an error in a change of 4.1% among films, against a bar of 3.5% and 19% for predicting no change", "least_change_taken_as_resolved": "7%"}, "dielectric constant κ": {"bar": "missed, with an error in a change of 37% (45% among films), against a bar of 15% and 90% for predicting no change", "least_change_taken_as_resolved": "57%"}, "Tauc gap": {"bar": "missed, with an error in a change of 23%, against a bar of 9% and 39% for predicting no change", "least_change_taken_as_resolved": "26%"}, "mean bond length": {"bar": "missed, with an error in a change of 2.7% among films, against a bar of 2% and 22% for predicting no change", "least_change_taken_as_resolved": "4%"}, "mean coordination number": {"bar": "missed, with an error in a change of 13% (15% among films), against a bar of 10% and 69% for predicting no change", "least_change_taken_as_resolved": "17%"}}}, "atoms_in_the_cell": {"O": 65, "P": 6, "Si": 25}, "density_g_per_cm3": 2.39, "youngs_modulus_gpa": 68.694, "mean_coordination": 4.065, "mean_bond_length_angstrom": 1.607, "formation_energy_ev_per_atom": -2.813, "bulk_modulus_gpa": 38.067, "shear_modulus_gpa": 28.64, "failures": [], "structure_from_the_learned_potential": {"cubic_cell_side_angstrom": 11.034, "positions_angstrom": {"O": [[5.676, 7.332, 10.234], [1.633, 8.073, 0.562], [8.156, 7.942, 3.576], [6.259, 3.83, 2.244], [2.854, 9.847, 1.731], [8.876, 6.323, 6.362], [10.351, 1.851, 7.784], [4.606, 5.638, 5.704], [9.889, 3.361, 2.357], [1.939, 5.694, 1.535], [4.392, 9.831, 3.76], [0.749, 3.369, 6.271], [5.568, 3.322, 4.698], [6.664, 2.797, 9.01], [7.631, 0.378, 9.398], [3.018, 3.673, 5.441], [7.809, 1.392, 7.036], [6.743, 9.922, 5.084], [1.263, 0.104, 10.206], [1.493, 5.888, 5.371], [9.64, 1.509, 5.246], [5.247, 0.119, 1.688], [3.671, 3.937, 2.388], [6.845, 1.471, 3.297], [10.6, 8.181, 7.121], [7.226, 9.336, 10.928], [0.354, 0.654, 3.638], [8.901, 3.701, 6.678], [1.232, 9.965, 7.93], [9.182, 10.487, 3.956], [1.357, 8.31, 3.089], [1.879, 1.553, 8.034], [5.0, 4.892, 9.375], [5.125, 8.557, 1.426], [10.735, 7.453, 4.653], [3.125, 7.073, 4.09], [4.391, 10.155, 6.356], [9.998, 7.669, 1.537], [1.771, 8.574, 5.708], [10.145, 3.868, 10.862], [9.687, 10.361, 10.587], [9.619, 5.274, 8.686], [0.803, 3.811, 8.856], [5.635, 9.276, 8.373], [8.675, 8.856, 5.614], [5.219, 5.996, 3.355], [10.582, 1.405, 0.724], [7.252, 9.924, 2.821], [1.314, 3.219, 1.14], [4.9, 5.569, 0.824], [5.461, 0.756, 7.878], [8.118, 3.614, 4.056], [7.107, 5.151, 7.864], [7.324, 7.095, 1.261], [0.548, 6.008, 10.28], [5.281, 7.837, 5.116], [3.514, 10.647, 8.732], [8.73, 5.557, 2.693], [5.025, 3.57, 7.196], [1.407, 3.953, 3.568], [7.764, 0.637, 0.937], [10.91, 10.495, 5.83], [0.46, 10.055, 1.439], [3.098, 6.455, 10.243], [10.304, 4.685, 4.505]], "P": [[1.529, 9.015, 1.774], [9.353, 4.369, 3.441], [4.809, 10.368, 7.892], [8.02, 9.376, 4.217], [4.488, 6.646, 4.553], [10.382, 0.278, 4.617]], "Si": [[5.002, 4.819, 2.186], [4.53, 3.976, 5.742], [2.089, 4.196, 2.162], [5.192, 9.485, 5.097], [1.947, 0.096, 8.739], [8.658, 5.12, 7.396], [0.736, 2.666, 7.722], [11.024, 11.003, 0.179], [6.803, 0.309, 2.185], [6.907, 1.331, 8.366], [8.696, 7.154, 2.164], [4.439, 9.823, 2.138], [0.642, 9.279, 6.633], [9.19, 2.131, 6.683], [6.375, 8.097, 0.451], [4.666, 6.096, 10.369], [1.489, 4.285, 5.145], [10.744, 2.963, 1.025], [9.694, 7.616, 5.881], [6.69, 3.033, 3.58], [1.775, 6.499, 0.14], [5.978, 4.126, 8.376], [1.381, 7.39, 4.622], [8.098, 10.661, 10.73], [10.784, 4.753, 9.663]]}}, "structure_relaxed_by_dft": {"cubic_cell_side_angstrom": 11.023, "positions_angstrom": {"O": [[5.668, 7.33, 10.224], [1.623, 8.075, 0.564], [8.156, 7.942, 3.572], [6.262, 3.828, 2.234], [2.851, 9.83, 1.734], [8.861, 6.313, 6.335], [10.34, 1.846, 7.785], [4.584, 5.626, 5.696], [9.89, 3.368, 2.358], [1.928, 5.698, 1.54], [4.389, 9.818, 3.762], [0.747, 3.36, 6.271], [5.57, 3.328, 4.695], [6.65, 2.794, 9.002], [7.621, 0.374, 9.392], [2.999, 3.653, 5.408], [7.8, 1.386, 7.027], [6.744, 9.918, 5.079], [1.271, 0.098, 10.208], [1.497, 5.873, 5.342], [9.639, 1.507, 5.242], [5.246, 0.114, 1.679], [3.669, 3.94, 2.383], [6.842, 1.469, 3.298], [10.591, 8.177, 7.111], [7.215, 9.331, 10.935], [0.348, 0.674, 3.623], [8.892, 3.697, 6.662], [1.23, 9.977, 7.911], [9.176, 10.482, 3.951], [1.363, 8.306, 3.084], [1.888, 1.563, 8.044], [4.984, 4.885, 9.372], [5.123, 8.532, 1.443], [10.729, 7.45, 4.644], [3.134, 7.069, 4.08], [4.391, 10.139, 6.36], [10.015, 7.663, 1.541], [1.781, 8.564, 5.707], [10.112, 3.856, 10.845], [9.684, 10.344, 10.575], [9.586, 5.267, 8.672], [0.79, 3.818, 8.855], [5.632, 9.26, 8.372], [8.666, 8.852, 5.606], [5.223, 5.985, 3.359], [10.571, 1.401, 0.735], [7.249, 9.913, 2.823], [1.312, 3.228, 1.11], [4.892, 5.58, 0.825], [5.453, 0.746, 7.874], [8.119, 3.615, 4.049], [7.074, 5.14, 7.827], [7.337, 7.081, 1.262], [0.522, 6.01, 10.28], [5.284, 7.823, 5.111], [3.516, 10.631, 8.727], [8.756, 5.562, 2.717], [4.992, 3.554, 7.191], [1.392, 3.927, 3.544], [7.773, 0.639, 0.94], [10.906, 10.484, 5.801], [0.464, 10.053, 1.453], [3.081, 6.456, 10.236], [10.312, 4.652, 4.517]], "P": [[1.525, 9.009, 1.776], [9.358, 4.363, 3.448], [4.807, 10.349, 7.89], [8.018, 9.371, 4.214], [4.49, 6.636, 4.55], [10.372, 0.283, 4.601]], "Si": [[5.004, 4.82, 2.179], [4.506, 3.959, 5.732], [2.087, 4.193, 2.149], [5.194, 9.474, 5.099], [1.954, 0.1, 8.738], [8.63, 5.117, 7.376], [0.737, 2.667, 7.724], [11.016, 10.989, 0.188], [6.802, 0.308, 2.183], [6.898, 1.326, 8.36], [8.708, 7.154, 2.171], [4.436, 9.808, 2.14], [0.645, 9.277, 6.62], [9.182, 2.126, 6.677], [6.374, 8.078, 0.457], [4.652, 6.099, 10.355], [1.46, 4.27, 5.122], [10.73, 2.962, 1.019], [9.684, 7.609, 5.872], [6.689, 3.033, 3.576], [1.755, 6.502, 0.142], [5.952, 4.117, 8.363], [1.39, 7.384, 4.612], [8.096, 10.646, 10.72], [10.749, 4.757, 9.654]]}}, "run_times": ["melt and quench on the learned potential PET-MAD-S 1.6, 6 runs (96 to 103 atoms): 3,250 to 7,016 s each on 4 vCPUs (AMD EPYC, Intel Xeon).", "r²SCAN+rVV10 relaxation in VASP, 6 runs (96 to 103 atoms): 324 to 518 s each on 16 vCPUs (AMD EPYC, Intel Xeon).", "r²SCAN response to a field in VASP, 4 runs (96 to 103 atoms): 623 to 1,949 s each on 16 vCPUs (AMD EPYC, Intel Xeon).", "r²SCAN response to a field in VASP (again, by damped steps, as the Born charges had missed their sum rule), 3 runs (99 to 103 atoms): 948 to 2,749 s each on 16 vCPUs (AMD EPYC, Intel Xeon).", "r²SCAN+rVV10 force constants in VASP, 4 runs (96 to 103 atoms): 485 to 705 s each on 16 vCPUs (AMD EPYC, Intel Xeon).", "r²SCAN+rVV10 elastic constants in VASP, 6 runs (96 to 103 atoms): 597 to 1,178 s each on 16 vCPUs (AMD EPYC).", "HSE06 levels in VASP, 4 runs (96 to 103 atoms): 113 to 207 s each on 16 vCPUs (AMD EPYC, Intel Xeon).", "r²SCAN optical spectrum in VASP, 4 runs (96 to 103 atoms): 426 to 812 s each on 16 vCPUs (AMD EPYC, Intel Xeon)."]}